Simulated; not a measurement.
{"formula": "Rb2U3PuO12", "space_group": "R-3m", "property": "magnetic ground state among collinear orders", "method": {"name": "r²SCAN", "program": "dft", "known_error": "On compounds of Ce, Yb and the actinides in our tests, it told rightly whether a magnet has a net moment or is an antiferromagnet in 29 of 41, and gave moments to 30 of 43 that have no magnetic order."}, "notes": ["The moments are spins alone, and a site's is that within a sphere whose radius is about 0.4 of its atom's shortest bond.", "The values with spin–orbit coupling rest on a further run, with no atom moved and the spins started along c. All the others leave it out. A small change in an actinide's spin doesn't show that the coupling matters little.", "A partly filled 5f shell has several states in r²SCAN, and a calculation can end in one that is up to 0.1 eV per atom above the lowest, with another gap and another ranking of the magnetic orders.", "The moments on plutonium are the spins alone, without the orbital moment, which opposes the spin and is usually as large or larger. The real moments on plutonium, and their order, may be quite different, or they may vanish.", "r²SCAN puts the filled 5f levels of plutonium too high and the empty ones too low, so the real gap may be much wider than r²SCAN's, as it was by 1.5 to 2 eV in our tests of three dioxides.", "The ground state's two gaps alone don't show whether spin–orbit coupling has inverted the bands.", "With spin–orbit coupling a gap in r²SCAN is usually too narrow, unless the bands are inverted, so it needn't be nearer the real one than the gap without."], "caution": "Some of these results are doubtful; see the notes after them.", "values": {"magnetic_order": "ferromagnetic", "kind_of_order_is_decided_in_this_method": false, "net_moment_μB_per_formula_unit": 4.0, "magnetisation_T": 0.13, "site_moments_μB": {"Pu": 3.52}, "with_spin_orbit": {"sizes_of_spin_moments_μB": {"Pu": 3.33}, "net_spin_moment_μB_per_formula_unit": 3.8}, "without_it_on_the_same_k_points": {"sizes_of_spin_moments_μB": {"Pu": 3.52}, "net_spin_moment_μB_per_formula_unit": 4.0}, "list_of_orders": [{"order": "parallel spins", "energy_meV_per_magnetic_atom": 0}, {"order": "spins opposed in 1/3 of the Pu–Pu pairs at 7.90 Å", "energy_meV_per_magnetic_atom": 0.3}, {"order": "spins opposed in 2/3 of the Pu–Pu pairs at 7.90 Å", "energy_meV_per_magnetic_atom": 0.5}, {"order": "spins opposed in all of the Pu–Pu pairs at 7.90 Å", "energy_meV_per_magnetic_atom": 0.8}]}, "structure": {"cell": {"a": 7.989, "c": 19.238}, "sites": [["Rb", "6c", 0, 0, 0.3414], ["U", "9d", 0.5, 0, 0.5], ["Pu", "3a", 0, 0, 0], ["O", "18h", 0.1229, 0.8771, 0.1883], ["O", "18h", 0.1323, 0.8677, 0.9349]], "relaxed_in": "r²SCAN", "starting_structure": "a calculated one from the Alexandria database"}, "ground_state": {"method": "r²SCAN", "program": "dft", "energy_above_hull_meV_per_atom": 68}, "notes_on_the_results": {"notes": ["By their coarse meshes of k-points, the list's energies can be several meV off.", "The magnetic order is undecided, since the lowest states are too close to rank with confidence. One of them has opposed spins and no net moment, and the values are for another. The spins lie 7.9 Å or more apart and hardly couple, so they would be paramagnetic at all but the lowest temperatures.", "This is the lowest state found from four collinear starts. The list's distances and energies, per Pu, are from rougher runs with fewer k-points, on the structure relaxed from parallel spins. With the full k-points, and relaxed only where that promised a gain, the best other state lies 0.3 meV per Pu higher."]}}